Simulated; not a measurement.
{"formula": "YMgPt2Ga2", "space_group": "P-3m1", "property": "plasma frequency and Fermi velocity", "method": {"name": "r²SCAN", "program": "The DFT code and BoltzTraP2 26.3.1", "known_error": "In our tests on 28 metals, its plasma frequencies missed the measured ones by 13% in the median and were mostly too high, most of all in the magnets Fe and FeSn, at 1.7 and 2.6 times the measured."}, "notes": ["BoltzTraP2 interpolated the bands from 572 irreducible k-points. The sums over the Fermi surface are at 300 K, without spin–orbit coupling. The plasma frequency is Drude's, unscreened. All electrons are taken to have one mean free path λ, which isn't calculated. Correlations that make electrons heavier are left out."], "values": {"plasma_frequency_eV": 6.01, "rms_fermi_velocity_1e5_m_per_s": 7.57, "resistivity_times_mean_free_path_1e-16_ohm_m2": 10.7, "lowest_plasma_frequency_eV": 5.45, "highest_plasma_frequency_eV": 6.28, "resistivity_times_mean_free_path_along_best_axis_1e-16_ohm_m2": 10.4, "resistivity_times_mean_free_path_along_worst_axis_1e-16_ohm_m2": 11.5}, "structure": {"cell": {"a": 4.36, "c": 6.625}, "sites": [["Y", "1a", 0, 0, 0], ["Mg", "1b", 0, 0, 0.5], ["Pt", "2d", "1/3", "2/3", 0.2822], ["Ga", "2d", "1/3", "2/3", 0.7061]], "relaxed_in": "r²SCAN", "starting_structure": "a calculated one from the Alexandria database"}, "ground_state": {"method": "r²SCAN", "program": "dft", "energy_above_hull_meV_per_atom": 10, "magnetic_order": "none"}, "notes_on_the_results": {"notes": ["The plasma frequency is 6.28 eV in the ab plane and 5.45 along c, with a root mean square of 6.01. On their own k-mesh, these sums have 0.44 states per eV and atom at the Fermi level.", "The resistivity times λ is 10.4 × 10⁻¹⁶ Ω m² in the ab plane and 11.5 along c, with a harmonic mean of 10.7."]}, "run_times": {"this_property": ["r²SCAN single point with band energies, 2 runs (6 atoms, 450 k-points): 11 s (bands at 82 k-points) and 30 s (bands at 238 k-points) on 4 vCPUs.", "r²SCAN single point with band energies, 3 runs (6 atoms, 450 k-points): from 8 s (bands at 320 k-points) to 14 s (bands at 572 k-points) on 16 vCPUs, summing to 32 s.", "BoltzTraP2, band interpolation and Boltzmann transport, 3 runs (6 atoms, 6 bands): from 11 s (82 irreducible k-points) to 13 s (238 irreducible k-points) on 4 vCPUs (AMD EPYC), summing to 36 s.", "Together these used 14 vCPU-minutes."]}}